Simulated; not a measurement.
{"formula": "LaInTe2", "space_group": "Amm2", "property": "infrared spectrum", "method": {"name": "r²SCAN+rVV10, from the harmonic vibrations at Γ and the Born charges, with the response to a field in r²SCAN", "program": "dft", "known_error": "In our tests of r²SCAN on 200 measured infrared and Raman lines of 41 crystals, half of the frequencies were within 1.6% and nine in ten within 7%, soft ones worst, but no intensity was compared with a measurement."}, "notes": ["Only a few kinds of bond are examined in naming a mode's motion, so it may also stretch others.", "The lines are at their harmonic, transverse frequencies. Stability away from Γ wasn't calculated. Intensities are areas, averaged over directions and for a mole of the formula as it's written. A relative one has the largest as 100. Brackets give the direction of the field that is absorbed. Only the main shares of the kinetic energy are given.", "The values leave out spin–orbit coupling."], "caution": "Some of these results are doubtful; see the notes after them.", "structure": {"cell": {"a": 4.653, "b": 4.427, "c": 12.048}, "sites": [["La", "2a", 0, 0, 0], ["In", "2b", 0.5, 0, 0.1981], ["Te", "2a", 0, 0, 0.7104], ["Te", "2b", 0.5, 0, 0.4344]], "relaxed_in": "r²SCAN+rVV10", "starting_structure": "a calculated one from the Alexandria database"}, "values": {"infrared_active_lines": 9, "strongest_line_cm-1": 92, "its_intensity_km_per_mol": 356, "total_intensity_km_per_mol": 1208, "highest_polar_longitudinal_frequency_cm-1": 168, "lines": [{"frequency_cm-1": 13, "symmetry": "B2 (∥ b)", "relative_intensity": 37, "raman_active": true, "kinetic_energy": "In 75%", "motion": "stretches In–Te"}, {"frequency_cm-1": 67, "symmetry": "B1 (∥ a)", "relative_intensity": 18, "raman_active": true, "kinetic_energy": "Te 65%, La 23%"}, {"frequency_cm-1": 92, "symmetry": "B1 (∥ a)", "relative_intensity": 100, "raman_active": true, "kinetic_energy": "In 59%, Te 40%", "motion": "stretches In–Te"}, {"frequency_cm-1": 94, "symmetry": "B2 (∥ b)", "relative_intensity": 36, "raman_active": true, "kinetic_energy": "Te 94%", "motion": "stretches In–Te"}, {"frequency_cm-1": 96, "symmetry": "A1 (∥ c)", "relative_intensity": 6, "raman_active": true, "kinetic_energy": "Te 78%, In 21%"}, {"frequency_cm-1": 118, "symmetry": "A1 (∥ c)", "relative_intensity": 49, "raman_active": true, "kinetic_energy": "La 66%, Te 33%"}, {"frequency_cm-1": 129, "symmetry": "B2 (∥ b)", "relative_intensity": 59, "raman_active": true, "kinetic_energy": "La 55%, Te 45%"}, {"frequency_cm-1": 133, "symmetry": "B1 (∥ a)", "relative_intensity": 27, "raman_active": true, "kinetic_energy": "La 49%, Te 45%"}, {"frequency_cm-1": 164, "symmetry": "A1 (∥ c)", "relative_intensity": 8, "raman_active": true, "kinetic_energy": "In 56%, Te 38%", "motion": "stretches In–Te"}]}, "ground_state": {"method": "r²SCAN+rVV10", "program": "dft", "energy_above_hull_meV_per_atom": 0, "magnetic_order": "none"}, "notes_on_the_results": {"notes": ["By symmetry, the optical modes are 3A1 + 3B1 + 3B2, seen in both Raman and infrared spectra.", "The Born charges, as means over directions and each element's atoms, are 3.86 for La, 3.13 for In and −3.50 for Te. A line's dipole needn't follow from the mean Born charges, since their principal values run from 3.31 to 4.84 for La, from 1.92 to 4.28 for In and from −5.07 to −2.45 for Te.", "The polar mode at 13 cm⁻¹ is so soft that a small error in the forces would move it far.", "The lowest vibration at Γ, at 13 cm⁻¹, is too near zero to tell whether the crystal would distort.", "The remaining notes are on the crystal's structure and ground state.", "In r²SCAN+rVV10, a gap as narrow as this crystal's is often half the real one, or less."]}, "run_times": {"this_property": ["r²SCAN+rVV10 finite-difference Γ-point phonons with their ground state, 2 runs (4 atoms): 39 s (324 k-points) and 2.0 min (1,200 k-points) on 16 vCPUs (AMD EPYC).", "r²SCAN DFPT permittivity and Born charges with their ground state (4 atoms, 324 k-points, further k-points of its own for the field's response): 35 s on 16 vCPUs (AMD EPYC).", "Together these used 52 vCPU-minutes."]}}